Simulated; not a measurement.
{"formula": "Ba2CuTeO6", "space_group": "P-1", "property": "the phonon spectrum, its stability, and the vibrational entropy and zero-point energy", "method": {"name": "harmonic phonons, starting from the crystal as relaxed in r²SCAN", "program": "dft", "settings": {"functional": "r2SCAN"}, "run_in": "r²SCAN", "as_run": ["Harmonic phonons with r²SCAN, by frozen waves at 8 distinct wavevectors, interpolated by phonopy from a superlattice that is at least 11 Å across. The LO–TO splitting is from Born charges and ε∞ found by perturbation theory with PBEsol+U, on the crystal as relaxed in that, with a U of 7 eV on Cu."], "by_quantity": ["standard entropy: r²SCAN, harmonic, at 298 K", "heat capacity: r²SCAN, harmonic, at constant volume, at 298 K", "highest phonon at Γ without LO–TO splitting: r²SCAN, harmonic"], "in_general": "Force constants come from frozen waves, after relaxing the crystal again if the functional is another, and the LO–TO splitting from Born charges. Anharmonicity is left out, so a structure that heat keeps stable can have imaginary modes. Soft modes depend strongly on the cell, and therefore on the functional. Nine in ten simple crystals' entropies lie within 6% of measured ones (76 tests; CRC Handbook; Robie and Hemingway, 1995). The DFT code gives the forces and Born charges. Our own scripts find the force constants and frequencies at the calculated wavevectors. phonopy interpolates between them, and the scripts sum over its modes."}, "notes": ["Dispersion: every mode's frequency in cm⁻¹ along three lines from Γ, in the reciprocal axes of the conventional cell, up to the wave that doubles the primitive cell. A point with * is interpolated. At ζ = 0 the modes have the field of a long wave along that line."], "structure": {"cell": {"a": 5.722, "b": 5.878, "c": 10.138, "alpha": 74.19, "beta": 88.72, "gamma": 61.06}, "sites": [["Ba", "2i", 0.1278, 0.7388, 0.3772], ["Ba", "2i", 0.2929, 0.4345, 0.8517], ["Cu", "2i", 0.3962, 0.1837, 0.2152], ["Te", "1a", 0, 0, 0], ["Te", "1f", 0.5, 0, 0.5], ["O", "2i", 0.1547, 0.6386, 0.1251], ["O", "2i", 0.1622, 0.0957, 0.1268], ["O", "2i", 0.1665, 0.1998, 0.3757], ["O", "2i", 0.328, 0.8826, 0.9105], ["O", "2i", 0.3709, 0.2756, 0.5931], ["O", "2i", 0.3798, 0.7963, 0.6418]], "relaxed_in": "r²SCAN", "starting_structure": "a calculated one from the Open Quantum Materials Database"}, "values": {"has_no_imaginary_phonon_by_r²SCAN": true, "lowest_optical_phonon_at_Γ_(negative_if_imaginary)_by_r²SCAN_in_cm⁻¹": 53, "highest_phonon_at_Γ_without_the_LO_shift_by_r²SCAN_in_cm⁻¹": 696, "lowest_phonon_among_the_waves_that_double_the_cell_(negative_if_imaginary)_by_r²SCAN_in_cm⁻¹": 34, "most_imaginary_phonon_(negative_or_0_if_there_is_none)_by_r²SCAN_in_cm⁻¹": 0, "top_of_the_phonon_spectrum_by_r²SCAN_in_cm⁻¹": 707, "mean_phonon_frequency_by_r²SCAN_in_cm⁻¹": 301, "ratio_of_the_lowest_phonon_gap's_upper_edge_to_its_lower_(1_if_there_is_no_gap)_by_r²SCAN": 1.04, "zero-point_energy_by_r²SCAN_in_meV_per_atom": 56.0, "vibrational_entropy_at_298_K_by_r²SCAN_in_J/(K·mol_of_atoms)": 24.6, "harmonic_heat_capacity_at_298_K_by_r²SCAN_in_J/(K·mol_of_atoms)": 20.3}, "notes_on_the_results": {"notes": ["Harmonic phonons with r²SCAN, by frozen waves at 8 distinct wavevectors, interpolated by phonopy from a superlattice that is at least 11 Å across. The LO–TO splitting is from Born charges and ε∞ found by perturbation theory with PBEsol+U, on the crystal as relaxed in that, with a U of 7 eV on Cu.", "Stability: no mode is imaginary at the wavevectors that were calculated, and the interpolation finds none between them, though it can miss a weak instability to a uniform strain.", "At Γ the optical modes are at 53, 59, 68, 74, 81, 90, 93, 104, 105, 111, 112, 118, 123, 129, 138, 140, 141, 147, 147, 154, 178, 191, 198, 207, 224, 242, 245, 256, 260, 268, 279, 316, 333, 346, 349, 354, 358, 371, 386, 389, 391, 392, 403, 447, 477, 556, 569, 574, 585, 586, 607, 611, 619, 644, 672, 695 and 696 cm⁻¹. That is without the field of a longitudinal wave, with which the highest is 707 cm⁻¹. No mode elsewhere is higher.", "On the zone's boundary, where a wave doubles the cell, the lowest mode at each point is 34 cm⁻¹ at q = (0, 0, 1/2), 58 cm⁻¹ at q = (0, 1/2, 0), 58 cm⁻¹ at q = (1/2, 1/2, 1/2), 58 cm⁻¹ at q = (0, 1/2, 1/2), 59 cm⁻¹ at q = (1/2, 0, 0), 63 cm⁻¹ at q = (1/2, 0, 1/2) and 66 cm⁻¹ at q = (1/2, 1/2, 0). The softest has 45% of its kinetic energy on Ba, 22% on Te, 20% on O and 13% on Cu. O moves furthest. Here q is in the reciprocal axes of the conventional cell.", "Branches, with each element's share of their kinetic energy: 34 from 0 to 301 cm⁻¹ (37% O, 35% Ba, 17% Cu, 11% Te); 1 from 312 to 320 cm⁻¹ (95% O); 13 from 333 to 492 cm⁻¹ (86% O, 11% Te); 12 from 556 to 707 cm⁻¹ (94% O). The widest gap between them spans 64 cm⁻¹. The lowest gap runs from 301 to 312 cm⁻¹, and the frequency of its upper edge is 1.04 times that of its lower edge.", "The mean frequency is 301 cm⁻¹. By element it is 99 for Ba, 199 for Cu, 253 for Te and 393 for O. At 298 K the root-mean-square displacement along one axis, averaged over all directions, is 0.090 Å for Ba, 0.078 Å for Cu, 0.062 Å for Te and 0.102 Å for O.", "The zero-point energy is 56.0 meV per atom, and the vibrational free energy, with it, is 19 meV per atom at 298 K, −85 at 600 K and −279 at 1000 K. At 298 K the entropy is 24.6 and the heat capacity at constant volume 20.3 J/(K·mol of atoms), which is 81% of 3R. These leave out anharmonicity, thermal expansion and the spins' part.", "Along (ζ, 0, 0), ζ = 0: 0 (×3), 53, 60, 68, 74, 81, 90, 93, 104, 105, 111, 113, 118, 123, 137, 140, 140, 142, 147, 154, 166, 178, 191, 198, 219, 224, 242, 246, 256, 260, 268, 279, 319, 336, 348, 354, 358, 371, 371, 388, 389, 392, 403, 430, 449, 477, 556, 569, 574, 586, 595, 611, 618, 641, 669, 672, 695, 696; ζ = 1/4*: 37, 43, 60, 70, 76, 80, 84, 89, 92, 93, 104, 107, 112, 114, 116, 123, 138, 140, 146, 151, 157, 161, 170, 183, 190, 200, 219, 228, 244, 253, 259, 265, 275, 287, 320, 335, 345, 352, 355, 368, 384, 390, 400, 404, 406, 431, 441, 466, 565, 576, 578, 595, 598, 618, 622, 637, 670, 671, 683, 693; ζ = 1/2: 59, 67, 67, 75, 75, 79, 83, 94, 94, 97, 99, 117, 118, 122, 123, 139, 143, 144, 150, 151, 163, 165, 169, 187, 192, 201, 216, 228, 243, 262, 266, 268, 282, 301, 315, 341, 342, 346, 358, 364, 391, 397, 402, 410, 415, 427, 448, 450, 567, 577, 593, 599, 614, 618, 626, 638, 663, 666, 679, 687.", "Along (0, ζ, 0), ζ = 0: 0 (×3), 53, 59, 68, 74, 81, 90, 93, 104, 105, 111, 118, 123, 125, 133, 139, 140, 142, 147, 154, 178, 187, 198, 199, 207, 225, 242, 245, 256, 260, 269, 280, 316, 341, 346, 354, 358, 358, 371, 389, 391, 392, 403, 430, 451, 477, 556, 569, 574, 586, 586, 608, 615, 643, 672, 676, 695, 697; ζ = 1/4*: 38, 42, 63, 67, 69, 75, 84, 86, 89, 92, 103, 105, 110, 111, 124, 131, 135, 139, 144, 147, 151, 157, 181, 185, 196, 201, 208, 234, 243, 254, 256, 263, 270, 284, 316, 342, 349, 353, 359, 369, 371, 387, 389, 396, 410, 436, 445, 468, 557, 579, 582, 587, 595, 609, 625, 640, 667, 671, 691, 698; ζ = 1/2: 58, 64, 71, 72, 79, 80, 85, 86, 90, 93, 101, 108, 115, 115, 125, 129, 139, 147, 148, 152, 161, 162, 172, 191, 194, 204, 208, 242, 244, 251, 263, 267, 270, 287, 316, 344, 351, 357, 359, 368, 381, 386, 389, 395, 420, 439, 446, 455, 557, 583, 585, 598, 603, 624, 635, 637, 642, 669, 691, 698.", "Along (0, 0, ζ), ζ = 0: 0 (×3), 53, 59, 68, 74, 82, 93, 95, 104, 110, 111, 118, 120, 123, 130, 139, 140, 143, 147, 153, 154, 178, 193, 198, 208, 225, 242, 245, 258, 260, 276, 289, 316, 333, 346, 350, 358, 371, 385, 389, 391, 392, 403, 415, 477, 485, 556, 569, 574, 586, 586, 607, 611, 619, 672, 687, 695, 704; ζ = 1/4*: 17, 22, 42, 51, 53, 65, 76, 82, 91, 97, 104, 111, 111, 114, 120, 123, 129, 138, 140, 146, 149, 152, 155, 172, 178, 203, 207, 224, 244, 246, 259, 265, 279, 287, 314, 334, 346, 349, 357, 371, 385, 390, 391, 393, 403, 414, 477, 489, 558, 569, 572, 579, 593, 607, 611, 619, 672, 688, 695, 704; ζ = 1/2: 34, 36, 39, 42, 60, 74, 78, 83, 88, 95, 102, 111, 113, 114, 116, 122, 129, 137, 142, 149, 152, 153, 157, 165, 169, 203, 207, 223, 245, 248, 259, 271, 280, 285, 312, 335, 347, 347, 356, 372, 385, 390, 391, 394, 403, 414, 478, 492, 564, 564, 571, 577, 596, 606, 611, 619, 672, 688, 696, 703."]}, "run_times": {"this_calculation": ["r²SCAN single point, 288 runs (spin-polarised): from 26 s (40 atoms, 48 k-points) to 4.6 min (80 atoms, 24 k-points) on 16 vCPUs, summing to 6.3 h.", "PBEsol+U single point, 3 runs (40 atoms, spin-polarised): from 14 s (16 k-points) to 39 s (84 k-points) on 16 vCPUs (AMD EPYC), summing to 67 s.", "PBEsol+U search for the lowest filling of the orbitals (40 atoms, 6 k-points, spin-polarised, light settings): 31 s on 4 vCPUs (AMD EPYC).", "PBEsol+U relaxation (40 atoms, 16 k-points, spin-polarised, 7 steps): 39 s on 16 vCPUs (AMD EPYC).", "PBEsol+U single point with band energies, 2 runs (40 atoms, 84 k-points, spin-polarised): 47 s (bands at 29 k-points) and 81 s (bands at 85 k-points) on 16 vCPUs (AMD EPYC).", "PBEsol+U DFPT permittivity and Born charges with their ground state (40 atoms, 36 k-points, 96-point k-mesh for the field's response in a reduced basis, spin-polarised): 16 min on 32 vCPUs (Intel Xeon).", "phonopy, phonon spectrum and thermal properties from given force constants (20 atoms): 11 s on 4 vCPUs (AMD EPYC).", "phonopy, phonon dispersion from given force constants (20 atoms): 2 s on 4 vCPUs (AMD EPYC).", "Together these used 111 vCPU-hours."]}}